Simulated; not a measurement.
{"formula": "K2SrNpF8", "space_group": "Pmmm", "property": "magnetic ground state among collinear orders", "method": {"name": "r²SCAN+U (U = 1 eV on Np)", "program": "dft", "known_error": "Our tests don't give its error for the magnetic order of a compound of Np or Pu, and it can choose the wrong order, or give one to a crystal that really has none."}, "notes": ["The moments are spins alone, and a site's is that within a sphere whose radius is about 0.4 of its atom's shortest bond.", "The values with spin–orbit coupling rest on a further run, with no atom moved and the spins started along c. All the others leave it out. A small change in an actinide's spin doesn't show that the coupling matters little.", "The moments on neptunium are the spins alone, without the orbital moment, which opposes the spin and is usually as large or larger. The real moments on neptunium, and their order, may be quite different, or they may vanish."], "caution": "Some of these results are doubtful; see the notes after them.", "structure": {"cell": {"a": 4.006, "b": 6.177, "c": 8.135}, "sites": [["K", "2q", 0, 0, 0.2413], ["Sr", "1f", 0.5, 0.5, 0], ["Np", "1h", 0.5, 0.5, 0.5], ["F", "2m", 0, 0.2713, 0], ["F", "2n", 0, 0.299, 0.5], ["F", "4v", 0.5, 0.2863, 0.2819]], "relaxed_in": "r²SCAN+U (U = 1 eV on Np)", "starting_structure": "a calculated one from the Alexandria database"}, "values": {"magnetic_order": "ferromagnetic", "kind_of_order_is_decided_in_this_method": false, "net_moment_μB_per_formula_unit": 3.0, "magnetisation_T": 0.17, "site_moments_μB": {"Np": 2.61}, "with_spin_orbit": {"sizes_of_spin_moments_μB": {"Np": 2.49}, "net_spin_moment_μB_per_formula_unit": 2.88}, "without_it_on_the_same_k_points": {"sizes_of_spin_moments_μB": {"Np": 2.61}, "net_spin_moment_μB_per_formula_unit": 3.0}, "list_of_orders": [{"order": "parallel spins", "energy_meV_per_magnetic_atom": 0}, {"order": "spins opposed in none of the Np–Np pairs at 4.01 Å, all at 6.18 Å and none at 8.13 Å", "energy_meV_per_magnetic_atom": 0.0}, {"order": "spins opposed in none of the Np–Np pairs at 4.01 Å, none at 6.18 Å and all at 8.13 Å", "energy_meV_per_magnetic_atom": 0.0}, {"order": "spins opposed in none of the Np–Np pairs at 4.01 Å, all at 6.18 Å and all at 8.13 Å", "energy_meV_per_magnetic_atom": 0.2}, {"order": "spins opposed in all of the Np–Np pairs at 4.01 Å, none at 6.18 Å and none at 8.13 Å", "energy_meV_per_magnetic_atom": 0.8}]}, "ground_state": {"method": "r²SCAN+U", "program": "dft", "energy_above_hull_meV_per_atom": 32}, "notes_on_the_results": {"notes": ["By their coarse meshes of k-points, the list's energies can be several meV off.", "The lowest orders that were compared lie within 1 meV per magnetic atom of each other, so in this method the crystal would order only below about 10 K, if at all, unless other pairs of spins couple more strongly.", "The magnetic order is undecided, since the lowest states are too close to rank with confidence. One of them has opposed spins and no net moment, and the values are for another.", "This is the lowest state found from nine collinear starts. The list's distances and energies, per Np, are from rougher runs with fewer k-points, on the structure relaxed from parallel spins. With the full k-points, and relaxed only where that promised a gain, the best other state lies within 0.1 meV per Np of it. In the rougher runs, an opposed order at +1.1 meV per Np has a gap in r²SCAN+U that is 0.08 eV wider than parallel spins'. The list leaves out further states, from +0.8 up.", "The electrons with a U may settle in several states, and this is the lowest that a search found in this cell."]}}